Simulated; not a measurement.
{"formula": "KBaZnF6", "space_group": "P312", "property": "magnetic ground state among collinear orders", "method": {"name": "r²SCAN", "program": "dft", "known_error": "On oxides and halides that come out as metals without a U in our tests, it told rightly whether a magnet has a net moment or is an antiferromagnet in 25 of 44, and gave moments to 32 of 38 that have no magnetic order. Its competing phases and elements may have used any of our builds. Put on one zero, their energies agreed within 0.13 meV per atom in nine of ten, but about one magnetic run in fifty ended in another state."}, "notes": ["The moments are spins alone, and a site's is that within a sphere whose radius is about 0.4 of its atom's shortest bond.", "Without a U, r²SCAN can turn an insulating oxide or halide with moments into a metal.", "r²SCAN can give a metal moments that are too large, or that the real one lacks, and can choose the wrong order."], "caution": "Some of these results are doubtful; see the notes after them.", "values": {"magnetic_order": "ferromagnetic", "kind_of_order_is_decided_in_this_method": true, "net_moment_μB_per_formula_unit": 1.0, "magnetisation_T": 0.073, "site_moments_μB": {"Zn": 0.27, "F": 0.12}, "spin_polarisation_at_fermi_level_percent": -100, "whole_band_gap_of_the_insulating_spin_eV": 6.93, "list_of_orders": [{"order": "parallel spins", "energy_meV_per_magnetic_atom": 0}, {"order": "spins opposed in none of the Zn–Zn pairs at 5.25 Å and 1/3 at 5.95 Å", "energy_meV_per_magnetic_atom": 14.3}, {"order": "spins opposed in all of the Zn–Zn pairs at 5.25 Å and 2/3 at 5.95 Å", "energy_meV_per_magnetic_atom": 15.1}, {"order": "spins opposed in none of the Zn–Zn pairs at 5.25 Å and 2/3 at 5.95 Å", "energy_meV_per_magnetic_atom": 28}]}, "structure": {"cell": {"a": 5.947, "c": 5.249}, "sites": [["K", "1a", 0, 0, 0], ["Ba", "1d", "1/3", "2/3", 0.5], ["Zn", "1e", "2/3", "1/3", 0], ["F", "6l", 0.4095, 0.056, 0.7855]], "relaxed_in": "r²SCAN", "starting_structure": "a calculated one from the Alexandria database"}, "ground_state": {"method": "r²SCAN", "program": "dft", "energy_above_hull_meV_per_atom": 116}, "notes_on_the_results": {"notes": ["By their coarse meshes of k-points, the list's energies can be several meV off.", "The polarisation is averaged over about 0.1 eV, and is negative since it favours the minority spin.", "This is the lowest state found from eight collinear starts. The list's distances and energies, per Zn, are from rougher runs with fewer k-points, on the structure relaxed from parallel spins. With the full k-points, and relaxed only where that promised a gain, the best other state (spins opposed in all of the pairs at 5.25 Å and 2/3 at 5.95 Å) lies 15.2 meV per Zn higher. The list leaves out further states, from +57 up.", "The Zn ions lie on a symmetry axis and, by a rough count from the net moment, may have their d level partly filled. Uniform strains that split it led to no clearly lower state, but no run started from a Jahn–Teller distortion that alternates from ion to ion. So r²SCAN could have missed a gap that needs such a distortion, or an order of the orbitals or charges.", "It is a half-metal, with its gap in the majority spin."]}}